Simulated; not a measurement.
{"formula": "MgNi2In", "space_group": "P4/mmm", "property": "relaxed structure and formation energy", "method": {"name": "r²SCAN", "program": "dft", "known_error": "On alloys and other crystals with few anions or none in our tests, it missed measured formation enthalpies by 0.05 eV per atom and volumes by 1.5% on average. Its competing phases and elements may have used any of our builds. Put on one zero, their energies agreed within 0.13 meV per atom in nine of ten, but about one magnetic run in fifty ended in another state."}, "notes": ["A learned potential took the relaxation's first steps, and DFT finished it. No distortion of lower symmetry was looked for, except any that an order of spins or orbitals brings, so the crystal may be unstable against one.", "The hull is built from a list of measured and predicted phases of these elements, in the same method. Most of those were relaxed by a learned potential and then loosely by DFT, which in a few left the potential's cell as it was.", "In our tests the cohesive energies of 22 transition metals missed by 0.4 eV per atom on average, and a compound carries its elements' errors in proportion.", "The states at the Fermi level are averaged over about 0.1 eV.", "The formation energy is relative to hcp Mg, ferromagnetic fcc Ni and tetragonal In."], "caution": "Some of these results are doubtful; see the notes after them.", "structure": {"cell": {"a": 4.239, "c": 3.199}, "sites": [["Mg", "1a", 0, 0, 0], ["Ni", "2e", 0, 0.5, 0.5], ["In", "1c", 0.5, 0.5, 0]], "relaxed_in": "r²SCAN", "before_relaxation": {"source": "a calculated one from the Open Quantum Materials Database", "space_group": "P4/mmm", "cell": {"a": 4.291, "c": 3.205}, "sites": [["Mg", "1a", 0, 0, 0], ["Ni", "2e", 0, 0.5, 0.5], ["In", "1c", 0.5, 0.5, 0]]}}, "values": {"formation_energy_eV_per_atom": -0.161, "energy_above_hull_meV_per_atom": 39, "cohesive_energy_eV_per_atom": 3.52, "band_gap_eV": 0.0, "states_at_fermi_level_per_eV_per_atom": 0.58, "unenhanced_sommerfeld_coefficient_mJ_per_K2_per_mol_of_atoms": 1.37, "density_g_per_cm3": 7.41, "volume_Å3_per_atom": 14.37, "magnetic_order": "none", "kind_of_order_is_decided_in_this_method": false, "list_of_orders": [{"order": "no moments", "energy_meV_per_magnetic_atom": -0.9}, {"order": "parallel spins (0.3 μB on Ni)", "energy_meV_per_magnetic_atom": 0}], "dimensions_of_bonding": 3, "is_polar": false, "nearest_neighbours_Å": {"Mg–Ni": 2.66, "Ni–In": 2.66}, "neighbours": {"Mg": "8 Ni at 2.66 Å and 4 In at 3.00 Å", "Ni": "4 Mg at 2.66 Å, 4 In at 2.66 Å and 4 Ni at 3.00 Å", "In": "8 Ni at 2.66 Å and 4 Mg at 3.00 Å"}, "shortest_distances_of_other_pairs_Å": {"Mg–Mg": 3.2, "In–In": 3.2}, "lowest_mixture_of_other_formulas": [{"formula": "MgNi2", "space_group": "P6_3/mmc", "share_of_atoms": 0.375, "formation_energy_eV_per_atom": -0.167, "structure_is_from": "the Materials Project"}, {"formula": "MgNiIn", "space_group": "Fddd", "share_of_atoms": 0.375, "formation_energy_eV_per_atom": -0.218, "structure_is_from": "Alexandria"}, {"formula": "NiIn", "space_group": "P6/mmm", "share_of_atoms": 0.25, "formation_energy_eV_per_atom": -0.222, "structure_is_from": "the Materials Project"}], "energy_above_that_mixture_meV_per_atom": 39}, "notes_on_the_results": {"notes": ["Another structure of this formula, one from the Materials Project in space group Fm-3m, lies 24 meV per atom below the crystal. That structure has a formation energy of −0.185 eV per atom and 14.3 Å³ per atom, and is listed with 4 atoms in its primitive cell. On its own mesh of k-points, that structure's gap is zero in r²SCAN. The Materials Project or the COD lists a sample in that space group.", "The magnetic order is undecided, since the lowest states are too close to rank with confidence. One of them has a net moment of 0.4 μB per formula unit, and the values are for another.", "This is the lowest state found from seven collinear starts. The list's distances and energies, per Ni, are from rougher runs with fewer k-points, on the structure relaxed from parallel spins. With the two compared states relaxed and with the full k-points, this state lies 0.5 meV per Ni below parallel spins."]}, "run_times": {"relaxation_and_ground_state": ["The learned potential PET-OMat, first guess at the structure, which DFT may not use (4 atoms): 8 s on 4 vCPUs (AMD EPYC).", "r²SCAN single point, 11 runs: from 6 s (4 atoms, 144 k-points, spin-polarised) to 19 s (8 atoms, 252 k-points, spin-polarised, light settings) on 4 vCPUs (Intel Xeon), summing to 2.1 min.", "r²SCAN relaxation (4 atoms, 686 k-points, spin-polarised, 5 steps): 21 s on 4 vCPUs (Intel Xeon).", "r²SCAN relaxation, 2 runs (4 atoms, 3,388 k-points): 13 s (7 steps) and 25 s (spin-polarised, 6 steps) on 16 vCPUs.", "r²SCAN single point with band energies (4 atoms, 768 k-points, bands at 333 k-points): 18 s on 4 vCPUs (Intel Xeon).", "Together these used 22 vCPU-minutes."]}}